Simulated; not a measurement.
{"formula": "ErBiW2O9", "space_group": "Pnma", "property": "relaxed structure and ground state", "method": {"name": "r²SCAN+rVV10", "program": "our DFT code", "spin_orbit_shift_from": {"band gap": "r²SCAN+SOC in VASP"}, "in_general": "The crystal is relaxed with density functional theory in our DFT code, a plane-wave PAW code, using r²SCAN+rVV10, with spin. That is r²SCAN, a meta-GGA functional, with the nonlocal rVV10 term for dispersion forces. DFT starts from a learned potential's guess (PET-MAD or PET-OMat) where that lies near the starting structure, and from the starting structure too where the guess goes far. A few collinear magnetic orders are tried wherever a moment survives, and the relaxation keeps the starting symmetry unless such an order lowers it. All this is at 0 K, for perfectly ordered crystals, without zero-point energy, spin–orbit coupling or a Hubbard U.", "caveats": ["Holding 4f in the core leaves false steps in formation energy. Beyond La's own error against measurement, our sesquioxides in plain r²SCAN are bound too weakly by 0.4 eV for each Pr, 0.25 for Nd and 0.1 for Sm, and too strongly by up to 0.1 for Tb to Er and 0.2 for Tm.", "The steps are smaller in alloys. The energy above competing phases mostly cancels these steps. A frozen 4f shell overstates the lanthanides' contraction. In our r²SCAN tests against measured cells, insulators' volumes were typically 2% too large with Pr or Nd and 1 to 2% too small with Dy to Tm, against 0.5% too large with Y, La or Lu.", "Our PAW files hold the 4f electrons of Er in the core, as those of a trivalent ion, so its 4f moments and levels are left out unless a method treats that shell by name."]}, "notes": ["Er is calculated as trivalent, with its 4f electrons held in the core, so their moment and levels are left out. Its PAW file is pslibrary's, regenerated by Quantum ESPRESSO 7.5's atomic code with an added f projector that was set by agreement with VASP.", "Holding 4f in the core leaves false steps in formation energy. Beyond La's own error against measurement, our sesquioxides in plain r²SCAN are bound too weakly by 0.4 eV for each Pr, 0.25 for Nd and 0.1 for Sm, and too strongly by up to 0.1 for Tb to Er and 0.2 for Tm. Gd's and Lu's, with 4f in the valence, are 0.15 and 0.2 too weak on that scale. The steps are smaller in alloys. The energy above competing phases mostly cancels these steps. A frozen 4f shell overstates the lanthanides' contraction. In our r²SCAN tests against measured cells, insulators' volumes were typically 2% too large with Pr or Nd and 1 to 2% too small with Dy to Tm, against 0.5% too large with Y, La or Lu."], "values": {"volume_Å3_per_atom": 13.39, "density_g_per_cm3": 8.47, "band_gap_eV": 3.21, "least_direct_gap_eV": 3.44, "band_gap_with_spin_orbit_eV": 3.15, "magnetic_order_without_4f_moments": "none"}, "structure": {"cell": {"a": 31.696, "b": 5.602, "c": 3.922}, "sites": [["Er", "4c", 0.1677, 0.25, 0.2386], ["Bi", "4c", 0.0284, 0.25, 0.7841], ["W", "4c", 0.2939, 0.25, 0.2966], ["W", "4c", 0.4203, 0.25, 0.7923], ["O", "4c", 0.2385, 0.25, 0.2299], ["O", "4c", 0.2978, 0.25, 0.751], ["O", "4c", 0.4265, 0.25, 0.2492], ["O", "8d", 0.0288, 0.5203, 0.241], ["O", "8d", 0.1138, 0.5, 0.2382], ["O", "8d", 0.1783, 0.0287, 0.7344]], "relaxed_in": "r²SCAN+rVV10", "starting_structure": "a calculated one from the Materials Project", "before_relaxation": {"space_group": "Pnma", "cell": {"a": 32.713, "b": 5.749, "c": 3.916}, "sites": [["Er", "4c", 0.1672, 0.25, 0.2399], ["Bi", "4c", 0.0267, 0.25, 0.7732], ["W", "4c", 0.2934, 0.25, 0.2684], ["W", "4c", 0.42, 0.25, 0.7629], ["O", "4c", 0.2382, 0.25, 0.2359], ["O", "4c", 0.2977, 0.25, 0.7479], ["O", "4c", 0.4267, 0.25, 0.2486], ["O", "8d", 0.0294, 0.5198, 0.2442], ["O", "8d", 0.1143, 0.5002, 0.2429], ["O", "8d", 0.1787, 0.0309, 0.7379]]}}, "notes_on_the_results": {"notes": ["Relaxed ErBiW₂O₉: space group Pnma, 52 atoms in the primitive cell, 13.39 Å³ per atom, 8.47 g/cm³", "Neighbours: Er has 7 O at 2.21 to 2.36 Å [2 more O at 3.01 Å]. Bi has 6 O (2 at 2.23, 2 at 2.35 and 2 at 2.61 Å). W1 has 5 O (4 at 1.77 to 1.81 and 1 at 2.14 Å) [WO₅ trigonal bipyramid]. W2 has 6 O (3 at 1.78 to 1.80 and 3 at 2.07 to 2.14 Å) [WO₆ octahedron, uneven bonds, angles 77 to 104°]. O1 and O5 have 1 W at 1.77 to 1.78 Å and 1 Er at 2.21 to 2.25 Å. O2 and O3 have 2 W (1 at 1.79 to 1.80 and 1 at 2.14 Å) (168 to 173° apart). O4 has 1 W at 2.07 Å and 3 Bi (1 at 2.23, 1 at 2.35 and 1 at 2.61 Å). O6 has 1 W at 1.81 Å and 2 Er at 2.33 and 2.36 Å. The shortest Bi–W distance is 3.44 Å, Er–W 3.51 Å, Bi–Bi 3.74 Å, Er–Er 3.92 Å and W–W 3.92 Å.", "Formation energy: −2.562 eV per atom, from hcp Er (space group P6_3/mmc; taken without spin, though weak 5d moments would lower it by about 20 meV per atom), rhombohedral Bi (space group R-3m), bcc W (space group Im-3m) and O₂ molecules.", "Magnetism: no moments survive from a start with parallel spins. Er's 4f moment is left out, since its 4f electrons are held in the core.", "Band gap (r²SCAN+rVV10): 3.21 eV, indirect, from a point near k = (0, 0.43, 0.5) to Γ. The least direct gap is 3.44 eV, at a point near k = (0, 0.24, 0). Here k is in the reciprocal axes of the conventional cell.", "Band gap in VASP's r²SCAN, with spin–orbit coupling: 3.15 eV, against 3.21 eV without it. The same change would take the gap in our DFT code's r²SCAN+rVV10 to 3.15 eV, and its least direct gap to 3.35.", "In VASP's r²SCAN the coupling raises the formation energy by 0.049 eV per atom, which would take the value in our DFT code's r²SCAN+rVV10 to −2.513."]}, "run_times": {"this_calculation": ["The learned potential PET-OMat, first guess at the structure, which DFT may not use (52 atoms): 13 s on 4 vCPUs (AMD EPYC).", "Our DFT code, r²SCAN+rVV10 single point, 2 runs (52 atoms): 27 s (20 k-points, spin-polarised) and 48 s (60 k-points) on 16 vCPUs.", "Our DFT code, r²SCAN+rVV10 relaxation (52 atoms, 20 k-points, 10 steps): 30 s on 16 vCPUs (AMD EPYC).", "Our DFT code, r²SCAN+rVV10 single point with band energies, 3 runs (52 atoms, 20 k-points): from 14 s (bands at 14 k-points) to 37 s (bands at 51 k-points) on 16 vCPUs, summing to 84 s."]}}